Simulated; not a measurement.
{"formula": "Rb3NdAc2S6", "space_group": "C2/m", "property": "relaxed structure and formation energy", "method": {"name": "r²SCAN+rVV10", "program": "our DFT code", "known_error": "On compounds with a large volume per atom in our tests, it missed measured formation enthalpies by 0.06 eV per atom and volumes by 1.7% on average."}, "notes": ["A learned potential took the relaxation's first steps, and DFT finished it. No distortion of lower symmetry was looked for, except any that an order of spins or orbitals brings, so the crystal may be unstable against one.", "The hull is built from a list of measured and predicted phases of these elements, in the same method. Most of those were relaxed by a learned potential and then loosely by DFT, which in a few left the potential's cell as it was.", "A label such as Rb1 counts that element's sites, in the structure's order.", "The formation energy is relative to bcc Rb, double hcp Nd, fcc Ac and orthorhombic S₈.", "Our list of phases has no other structure of this formula, so none was compared.", "Nd is calculated as trivalent, with its 4f electrons held in the core, so their moment and levels are left out. Its PAW file is pslibrary's, regenerated with an added f projector that was set by agreement with VASP.", "Holding 4f in the core leaves false steps in formation energy from one lanthanide to the next. The energy above the hull mostly cancels these steps. A frozen 4f shell overstates the lanthanides' contraction. In our r²SCAN tests against measured cells, insulators' volumes were typically 2% too large with Pr or Nd and 1 to 2% too small with Dy to Tm, against 0.5% too large with Y, La or Lu.", "Actinium has no stable isotope, so this crystal is radioactive.", "The gap in r²SCAN+rVV10 is usually too narrow, but the 4f levels that are left out, above all Pr's and Tb's, can really lie inside a wide gap, and make the real one narrower still."], "structure": {"cell": {"a": 7.544, "b": 13.066, "c": 8.032, "beta": 108.26}, "sites": [["Rb", "2a", 0, 0, 0], ["Rb", "4g", 0, 0.3329, 0], ["Nd", "2d", 0, 0.5, 0.5], ["Ac", "4h", 0, 0.1666, 0.5], ["S", "4i", 0.2463, 0, 0.7043], ["S", "8j", 0.2291, 0.339, 0.7045]], "relaxed_in": "r²SCAN+rVV10", "before_relaxation": {"source": "a calculated one from the Alexandria database", "space_group": "C2/m", "cell": {"a": 7.597, "b": 13.16, "c": 8.134, "beta": 108.15}, "sites": [["Rb", "2a", 0, 0, 0], ["Rb", "4g", 0, 0.3335, 0], ["Nd", "2d", 0, 0.5, 0.5], ["Ac", "4h", 0, 0.1667, 0.5], ["S", "4i", 0.2446, 0, 0.7005], ["S", "8j", 0.2282, 0.3388, 0.7009]]}}, "values": {"formation_energy_eV_per_atom": -2.162, "energy_above_hull_meV_per_atom": 5, "band_gap_eV": 2.95, "gap_is_direct": false, "least_direct_gap_eV": 3.07, "density_g_per_cm3": 4.63, "volume_Å3_per_atom": 31.32, "magnetic_order_without_4f_moments": "none", "dimensions_of_bonding": 3, "is_polar": false, "nearest_neighbours_Å": {"Nd–S": 2.89, "Ac–S": 3.0, "Rb–S": 3.35}, "neighbours": {"Rb1": "6 S (4 at 3.35 and 2 at 3.44 Å) [RbS₆ octahedron, angles 78 to 102°]", "Rb2": "6 S (4 at 3.35 and 2 at 3.44 Å) [RbS₆ octahedron, angles 78 to 100°]", "Nd": "6 S at 2.89 Å [NdS₆ octahedron, angles 86 to 94°]", "Ac": "6 S at 3.00 Å [AcS₆ octahedron, angles 83 to 95°]", "S1": "1 Nd at 2.89 Å, 2 Ac at 3.00 Å and 3 Rb (2 at 3.35 and 1 at 3.44 Å)", "S2": "1 Nd at 2.89 Å, 2 Ac at 3.00 Å and 3 Rb (2 at 3.35 and 1 at 3.44 Å)"}, "lowest_mixture_of_other_formulas": [{"formula": "RbAcS2", "space_group": "R-3m", "share_of_atoms": 0.667, "formation_energy_eV_per_atom": -2.184, "structure_is_by_analogy": true}, {"formula": "RbNdS2", "space_group": "R-3m", "share_of_atoms": 0.333, "formation_energy_eV_per_atom": -2.133, "structure_is_from": "the Materials Project"}], "energy_above_that_mixture_meV_per_atom": 5}, "notes_on_the_results": {"notes": ["Through its 6 S, Nd shares edges with 6 Ac. Through its 6 S, Ac shares edges with 3 Nd and 3 Ac. That count leaves out Rb.", "No moments survive from a start with parallel spins.", "The band gap is indirect, from Γ to the zone-boundary point k = (0, 1, 0). The least direct gap lies at the zone-boundary point k = (0, 1, 0). Here k is in the reciprocal axes of the conventional cell.", "A further run with spin–orbit coupling gave no result, since in it the electrons did not reach self-consistency."]}, "run_times": {"relaxation_and_ground_state": ["The learned potential PET-OMat, first guess at the structure, which DFT may not use (12 atoms): 9 s on 4 vCPUs (AMD EPYC).", "Our DFT code, r²SCAN+rVV10 single point (12 atoms, 3×3×3 k-mesh, spin-polarised): 60 s on 4 vCPUs (Intel Xeon).", "Our DFT code, r²SCAN+rVV10 single point (12 atoms, 96 k-points): 14 s on 16 vCPUs (Intel Xeon).", "Our DFT code, r²SCAN+rVV10 relaxation (12 atoms, 3×3×3 k-mesh, 6 steps): 46 s on 16 vCPUs (Intel Xeon).", "Our DFT code, r²SCAN+rVV10 single point with band energies, 3 runs (12 atoms, 3×3×3 k-mesh): from 8 s (bands at 76 k-points) to 10 s (bands at 36 k-points) on 16 vCPUs (AMD EPYC), summing to 26 s.", "Our DFT code, r²SCAN+rVV10 single point with band energies (12 atoms, 3×3×3 k-mesh, bands at 17 k-points): 15 s on 4 vCPUs (AMD EPYC)."]}}